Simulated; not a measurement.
{"formula": "C11H15NO3", "space_group": "P-1", "property": "refractive index and optical absorption", "method": {"name": "r²SCAN+rVV10 by independent particles, moved to HSE06's gap, without excitons, local fields, phonons or spin–orbit coupling", "program": "dft", "known_error": "In our tests on three crystals of molecules or rare-gas atoms the refractive index was 6 to 9% too high, partly because their relaxed cells are denser than the measured ones."}, "notes": ["Local fields, which are strong in a molecule or a molecular ion, would lower the index most along its bonds, and can halve the birefringence, though they hardly changed a carbonate's.", "The onsets rest on HSE06's gap, which is too narrow in such crystals, and leave out excitons, which lower a real edge and so take back much of that error, or reverse it. In our two tests, that gap lay 0.3 and 0.4 eV above the measured edge of absorption.", "Coordinates of k are in the reciprocal axes of the conventional cell.", "The remaining notes are on the crystal's structure and ground state.", "In a crystal of molecules, the gap in r²SCAN+rVV10 was typically 35 to 45% narrower than by G₀W₀ in our tests."], "structure": {"cell": {"a": 5.034, "b": 9.106, "c": 11.82, "alpha": 67.07, "beta": 83.5, "gamma": 85.73}, "sites": [["C", "2i", 0.0172, 0.2789, 0.1301], ["C", "2i", 0.0271, 0.7899, 0.5488], ["C", "2i", 0.079, 0.7455, 0.6756], ["C", "2i", 0.1588, 0.6296, 0.3358], ["C", "2i", 0.1616, 0.6649, 0.1981], ["C", "2i", 0.2109, 0.7799, 0.3556], ["C", "2i", 0.2289, 0.6436, 0.8637], ["C", "2i", 0.2905, 0.6597, 0.7408], ["C", "2i", 0.42, 0.7422, 0.1263], ["C", "2i", 0.4771, 0.849, 0.2885], ["C", "2i", 0.4732, 0.8887, 0.1515], ["H", "2i", 0.0319, 0.4195, 0.6148], ["H", "2i", -0.0078, 0.7463, 0.1617], ["H", "2i", 0.0507, 0.8705, 0.3241], ["H", "2i", 0.1339, 0.2645, 0.0525], ["H", "2i", 0.1309, 0.5555, 0.1845], ["H", "2i", 0.2757, 0.1481, 0.2689], ["H", "2i", 0.315, 0.5398, 0.3769], ["H", "2i", 0.3475, 0.5828, 0.9402], ["H", "2i", 0.3163, 0.9811, 0.1169], ["H", "2i", 0.3368, 0.0583, 0.8956], ["H", "2i", 0.4086, 0.7751, 0.0275], ["H", "2i", 0.3649, 0.242, 0.6743], ["H", "2i", 0.468, 0.6174, 0.7012], ["H", "2i", 0.3866, 0.0412, 0.6184], ["H", "2i", 0.4127, 0.3445, 0.8468], ["O", "2i", 0.1779, 0.1397, 0.4939], ["O", "2i", 0.2281, 0.741, 0.4852], ["O", "2i", 0.4695, 0.0103, 0.6953], ["N", "2i", 0.1058, 0.2185, 0.2437]], "relaxed_in": "r²SCAN+rVV10", "starting_structure": "a measured one from the Crystallography Open Database"}, "values": {"refractive_index_at_long_wavelengths": 1.69, "electronic_permittivity": 2.86, "refractive_index_at_589_nm": 1.73, "refractive_index_at_589_nm_by_polarisation": {"at 32° from b": 1.56, "at 38° from a": 1.75, "at 20° from c": 1.86}, "birefringence_at_long_wavelengths": 0.26, "birefringence_at_589_nm": 0.307, "abbe_number": 26, "onset_of_direct_absorption_at_1_per_μm_eV": 4.35, "onset_above_band_gap_eV": 0.06, "onset_of_direct_absorption_at_10_per_μm_eV": 4.37, "direct_absorption_at_589_nm_per_μm": 0, "efficiency_of_an_ideal_solar_cell_0.5_μm_thick_by_direct_absorption_percent": 0.0}, "ground_state": {"method": "r²SCAN+rVV10", "program": "dft", "energy_above_hull_meV_per_atom": 146, "magnetic_order": "none"}, "notes_on_the_results": {"notes": ["Every transition is moved up by 0.77 eV, which makes the least direct gap 4.35 eV, as in HSE06. The band gap in HSE06 is 4.29 eV, and without phonons nothing is absorbed between the two.", "The transition across r²SCAN+rVV10's least direct gap, at the zone-boundary point k = (0.5, 0, 0.5), is allowed: its Kane energy 2|p|²/m is 1.81 eV, as a mean over polarisations.", "Some polarisation reaches 1 per μm at 4.35 eV, and at 5.72 eV all of them do, a spread of 1.37 eV. The first polarisation lies at 21° from c and the last at 19° from c, 31° apart.", "Up to 11 eV, the mean ε₂, smoothed by 0.1 eV, has 5 peaks, of which the lowest in energy and the most prominent are 2.5 at 4.5 eV, 2.0 at 5.0 eV, 1.2 at 6.6 eV and 1.1 at 7.3 eV.", "The remaining notes are on the crystal's structure and ground state.", "Its volume ends 8% smaller than in the measured structure from which it began. The calculation leaves out thermal and zero-point expansion."]}, "run_times": {"this_property": ["HSE06 single point with band energies (60 atoms, 12 k-points, bands at 4 k-points): 21 s on 16 vCPUs (AMD EPYC).", "r²SCAN+rVV10 single point with independent-particle optics (60 atoms, 36 k-points, 18-point k-mesh for the optics, 213 bands, k·p interpolation between the k-points): 30 s on 16 vCPUs (AMD EPYC).", "r²SCAN+rVV10 single point with independent-particle optics (60 atoms, 36 k-points, 1 k-point for the optics, 86 empty bands): 23 s on 16 vCPUs (AMD EPYC).", "Together these used 20 vCPU-minutes."]}}